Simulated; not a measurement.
{"formula": "Tl4TeSe2", "space_group": "Cmcm", "property": "electric field gradients and quadrupole couplings", "method": {"name": "r²SCAN+rVV10", "program": "dft", "known_error": "In our tests on 74 crystals, 83 quadrupole couplings of various elements lay typically 10% from the measured ones, and within 25% four times in five, though small ones can be far off."}, "notes": ["The gradients are for atoms at rest. Vzz is the tensor's principal value of largest size. A site's number counts its element's sites in the structure's order.", "Spin–orbit coupling is left out, which can move the gradients at and beside Tl and Te. In our tests it moved some heavy elements' by next to nothing, and Bi's in Bi₂Se₃ by over half.", "We haven't compared a gradient at Tl1, Tl2 and Tl3 with measurement, so the known error doesn't cover it."], "caution": "Some of these results are doubtful; see the notes after them.", "structure": {"cell": {"a": 4.557, "b": 14.99, "c": 13.315}, "sites": [["Tl", "4a", 0, 0, 0], ["Tl", "4c", 0, 0.456, 0.25], ["Tl", "8f", 0, 0.2723, 0.6241], ["Te", "4c", 0, 0.0779, 0.25], ["Se", "8f", 0, 0.3589, 0.0788]], "relaxed_in": "r²SCAN+rVV10", "starting_structure": "a calculated one from the Alexandria database"}, "values": {"sites": {"Tl1": {"Vzz_1e21_V_per_m2": 4.63, "asymmetry": 0.42}, "Tl2": {"Vzz_1e21_V_per_m2": 3.09, "asymmetry": 0.89}, "Tl3": {"Vzz_1e21_V_per_m2": 6.6, "asymmetry": 0.26}, "Te": {"Vzz_1e21_V_per_m2": -31.7, "asymmetry": 0.64}, "Se": {"Vzz_1e21_V_per_m2": 24.4, "asymmetry": 0.03, "Vzz_axis": "towards a neighbouring Tl"}}}, "ground_state": {"method": "r²SCAN+rVV10", "program": "dft", "energy_above_hull_meV_per_atom": 32, "magnetic_order": "none"}, "notes_on_the_results": {"notes": ["Among the atoms of Se, Vzz lies along 2 different directions.", "By Löwdin's projections, Se's p orbital along the axis of Vzz holds 1.31 electrons, and the two across it 1.57 each on average. These counts move charge from anions to cations, so they compare only between sites with like neighbours, and to about 0.03 electron. In our tests such counts followed large changes of a gradient, but not always those of about 10%.", "At Tl1, Tl2, Tl3 and Te, a coarser mesh of k-points may change the gradient by up to a quarter, or by 0.04 × 10²¹ V/m² where it is small.", "Where the asymmetry is near 1, Vzz's sign and axis say little.", "The remaining notes are on the crystal's structure and ground state.", "The ground state's bands, in r²SCAN+rVV10, touch or overlap only slightly, and that functional can close a real gap."]}, "run_times": {"this_property": ["r²SCAN+rVV10 single point with electric field gradients, 2 runs (14 atoms): 12 s (192 k-points) and 38 s (450 k-points) on 16 vCPUs.", "r²SCAN+rVV10 single point (14 atoms, 192 k-points): 32 s on 16 vCPUs (Intel Xeon).", "Together these used 22 vCPU-minutes."]}}